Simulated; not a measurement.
{"formula": "YZn3", "space_group": "Pnma", "property": "electric field gradients and quadrupole couplings", "method": {"name": "r²SCAN", "program": "dft", "known_error": "In our tests on 74 crystals, 83 quadrupole couplings of various elements lay typically 10% from the measured ones, and within 25% four times in five, though small ones can be far off."}, "notes": ["The gradients are for atoms at rest. Vzz is the tensor's principal value of largest size. A coupling is the size of eQVzz/h, for the isotope's tabulated quadrupole moment Q (Stone, IAEA, INDC(NDS)-0833, 2021). A site's number counts its element's sites in the structure's order."], "caution": "Some of these results are doubtful; see the notes after them.", "structure": {"cell": {"a": 6.644, "b": 4.338, "c": 10.009}, "sites": [["Y", "4c", 0.2202, 0.25, 0.1601], ["Zn", "4c", 0.0845, 0.25, 0.8541], ["Zn", "4c", 0.2761, 0.25, 0.4554], ["Zn", "4c", 0.4619, 0.25, 0.8931]], "relaxed_in": "r²SCAN", "starting_structure": "a measured one from the Crystallography Open Database"}, "values": {"sites": {"Y": {"Vzz_1e21_V_per_m2": 2.71, "asymmetry": 0.2}, "Zn1": {"Vzz_1e21_V_per_m2": 3.33, "asymmetry": 0.46, "Vzz_axis": "towards a neighbouring Zn", "isotope": "67Zn", "quadrupole_coupling_size_MHz": 9.81, "highest_NQR_line_MHz": 2.83}, "Zn2": {"Vzz_1e21_V_per_m2": 3.63, "asymmetry": 0.51, "Vzz_axis": "at 83° to its shortest bond (to Zn)", "isotope": "67Zn", "quadrupole_coupling_size_MHz": 10.7, "highest_NQR_line_MHz": 3.06}, "Zn3": {"Vzz_1e21_V_per_m2": -2.88, "asymmetry": 0.86, "Vzz_axis": "at 20° to its shortest bond (to Zn)", "isotope": "67Zn", "quadrupole_coupling_size_MHz": 8.49, "highest_NQR_line_MHz": 2.3}}}, "ground_state": {"method": "r²SCAN", "program": "dft", "energy_above_hull_meV_per_atom": 0, "magnetic_order": "none"}, "notes_on_the_results": {"notes": ["At Y, a coarser mesh of k-points may change the gradient by up to a quarter, or by 0.04 × 10²¹ V/m² where it is small.", "Where the asymmetry is near 1, Vzz's sign and axis say little."]}, "run_times": {"this_property": ["r²SCAN single point with electric field gradients, 2 runs (16 atoms): 14 s (320 k-points) and 20 s (660 k-points) on 16 vCPUs (AMD EPYC)."]}}